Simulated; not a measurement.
{"material": "amorphous SiO₂/largely crystalline HfO₂ with an oxide layer of 75% Nb and 25% B", "family": "dipole layers between amorphous silica and largely crystalline hafnia", "design": {"dopant": "Nb", "codopant": "B", "share": 25}, "added_cations_1e14_per_cm2": {"B": 1.81, "Nb": 5.44}, "method": "Learned potentials made this structure. NEP89 quenched the two films, and PET-MAD relaxed them, and then, with every mass set to 25 u, melted the middle of the stack at 5000 K, held it at 3200 K for 4.5 ps, cooled it to 1400 K in 9 ps and then to 100 K, and relaxed it. r²SCAN at 500 eV (PAW, Γ point, dipole correction) then relaxed it for up to 12 steps, towards 0.12 eV/Å. Atoms tagged 0 stayed where the potentials put them, and those tagged 2 moved as one body. The undoped stacks' and crystalline oxides' values were calculated beforehand in the DFT code, with the same PAW files. A threshold shift is the vacuum step of a blank, which is the same stack with a layer of HfO₂, less this stack's.", "check_against_measurements": "This method missed its check: for six elements, differences between mean shifts were 0.32 V off, where 0.25 was allowed and predicting no change gives 0.44. That supports a large change's direction, and not its size. The other quantities are unchecked. No measured shift was compared for B. No measured shift was compared for Nb.", "limits": "There is no silicon channel, gate metal or fixed charge, and the layer was put at the interface by hand. The potentials have no explicit long-range electrostatics. PET-MAD's energies favour large dipoles more than r²SCAN's do, so it probably exaggerates differences between layers. The slab's free faces can set its gap. The melt's height is fixed by an assumed volume for each oxide, which the added thickness mostly repeats.", "note": "This is one small glass. Its step scatters from glass to glass by 0.6 to 1.2 V, depending on the layer, so only the mean of many is a prediction. A state's shares are as the DFT code divides it among the atoms, and another division would give other shares.", "zero_of_the_shifts": "The blank only adds HfO₂ to HfO₂, which should shift nothing, yet its vacuum step lies 0.26 ± 0.05 V from that of the stack with no layer, for an unknown cause. So the zero of these shifts is unsure by about that much, and those from the blank were mostly more negative than the measured ones. This layer's mean shift is negative from the blank and positive from the stack with no layer, so the calculation doesn't show which way it moves a threshold.", "threshold_shift_of_all_cells_V": {"mean": -0.247, "standard_error": 0.063, "cells": 122, "mean_from_the_stack_with_no_layer": 0.011}, "r2SCAN": {"vacuum_step_hafnia_less_silica_eV": -1.76, "slab_gap_eV": 3.533, "highest_filled_state_shares": {"O": 0.94, "Si": 0.0, "Hf": 0.06, "Nb": 0.0, "B": 0.0}, "lowest_empty_state_shares": {"O": 0.32, "Si": 0.01, "Hf": 0.03, "Nb": 0.64, "B": 0.0}, "threshold_shift_V": 0.189, "largest_force_left_eV_per_angstrom": 0.107, "dopants": {"B": {"effective_coordination_number": 3.0, "oxygen_bond_angstrom": 1.376, "share_of_its_oxygens_on_Si": 0.33, "share_of_its_oxygens_on_Hf": 0.5}, "Nb": {"effective_coordination_number": 4.42, "oxygen_bond_angstrom": 1.904, "share_of_its_oxygens_on_Si": 0.12, "share_of_its_oxygens_on_Hf": 0.67}}, "Si_O_Si_bridges": 44, "oxygens_on_one_Si": 8, "O_O_bonds": 0}, "structure_from_the_learned_potentials": {"cell_angstrom": [10.5, 10.5, 30.0], "elements": "O Si Si O O Si Si O O Si O O O O O O Si Si O O O O O Si O O O O O Si O O Si Si Si O O O O O Si O Si O O Si O Si O O O O O O Si Si Si O Si O Si O O O O O Si Si Si O O O O O O O Hf O O Hf Hf O Hf O Hf O O Hf O O O Hf O O Hf O Hf O O Hf O O O O Hf O O O Hf Hf O O O Hf O Hf O Hf O O O Hf O Hf O Hf O O O Hf O O Hf O O Hf O Hf O O O Hf O O O Nb O O O Nb O O O Nb B O O Nb O Nb O Nb O O O O O O B O", "tags": "01110110100100100000110011110000010110001101001101000110001101001101100012212112121121211212222111121122221221122221211121122112121112212211212211111111111111111111111111", "positions_angstrom": [[3.617, 1.126, 7.613], [1.711, 8.617, 13.841], [8.061, 0.768, 12.074], [10.449, 1.667, 10.254], [2.63, 7.328, 5.786], [6.97, 5.664, 11.794], [3.252, 1.498, 11.694], [6.095, 4.151, 6.023], [8.44, 5.391, 11.142], [1.507, 3.139, 6.409], [9.418, 0.23, 6.24], [3.124, 9.308, 13.544], [2.141, 4.634, 6.17], [0.182, 6.115, 6.232], [6.112, 2.901, 10.383], [10.441, 2.784, 6.077], [6.279, 2.517, 6.213], [1.749, 6.162, 6.562], [7.219, 9.412, 7.092], [8.988, 1.961, 8.163], [4.237, 0.216, 11.741], [8.058, 0.92, 10.461], [2.459, 2.173, 5.512], [8.832, 9.543, 7.193], [6.373, 4.349, 12.525], [4.6, 8.22, 11.437], [6.702, 9.908, 16.794], [9.905, 8.299, 11.511], [9.32, 8.074, 6.796], [2.61, 7.685, 8.882], [4.846, 8.746, 6.553], [6.202, 2.205, 7.812], [6.778, 5.261, 7.014], [9.696, 5.444, 10.082], [9.443, 6.507, 7.168], [10.028, 3.923, 9.665], [6.853, 1.739, 12.603], [1.699, 2.822, 8.004], [9.465, 6.393, 8.8], [7.808, 2.2, 5.762], [0.498, 0.841, 13.33], [5.959, 6.155, 10.66], [3.26, 8.761, 6.329], [1.798, 8.184, 10.188], [5.09, 1.649, 5.497], [9.194, 1.832, 6.538], [2.857, 1.732, 10.142], [4.415, 9.358, 12.587], [9.324, 9.931, 8.691], [0.468, 5.988, 10.935], [3.969, 6.852, 9.195], [2.619, 8.9, 7.807], [6.53, 4.688, 8.513], [0.524, 9.716, 13.549], [5.874, 2.887, 11.982], [3.077, 2.262, 8.64], [6.088, 8.315, 7.459], [6.265, 6.781, 6.969], [0.813, 7.537, 11.314], [1.852, 1.303, 12.501], [3.602, 1.123, 5.982], [4.27, 2.676, 12.253], [8.343, 5.433, 6.669], [1.749, 6.509, 8.17], [0.601, 1.577, 14.757], [7.825, 9.7, 12.346], [5.746, 3.326, 8.89], [9.252, 0.938, 9.381], [5.153, 7.435, 10.146], [5.972, 8.356, 9.092], [3.092, 10.142, 5.479], [4.138, 3.494, 8.74], [6.273, 4.017, 16.392], [0.304, 7.9, 22.497], [0.353, 9.651, 24.452], [7.949, 0.965, 18.869], [1.719, 9.649, 22.977], [4.242, 6.013, 20.922], [10.057, 2.578, 20.336], [6.968, 2.642, 22.996], [1.202, 2.967, 15.939], [5.557, 0.897, 22.507], [6.202, 8.526, 15.328], [9.495, 1.112, 12.766], [9.56, 4.393, 24.088], [8.264, 6.082, 16.972], [8.412, 9.647, 24.517], [8.96, 4.168, 20.582], [4.598, 9.565, 20.314], [8.079, 4.392, 22.709], [4.062, 3.949, 18.556], [6.968, 6.143, 22.995], [3.155, 9.647, 24.512], [8.414, 6.147, 24.517], [1.719, 2.648, 22.974], [3.234, 2.818, 16.279], [7.844, 6.43, 18.928], [4.636, 2.803, 20.82], [7.182, 6.922, 12.811], [6.971, 9.644, 22.991], [1.425, 1.934, 17.719], [10.189, 10.116, 20.081], [5.598, 2.643, 24.468], [5.552, 4.392, 22.509], [1.718, 6.149, 22.977], [2.834, 7.9, 22.693], [8.194, 2.121, 16.315], [8.082, 7.894, 22.704], [9.558, 7.895, 24.087], [5.316, 4.608, 20.294], [7.37, 9.836, 20.875], [5.554, 7.888, 22.509], [8.412, 2.642, 24.521], [9.56, 0.896, 24.086], [5.599, 6.141, 24.468], [3.478, 7.797, 20.604], [0.302, 4.398, 22.496], [4.157, 0.962, 20.75], [10.172, 3.9, 16.841], [7.119, 5.663, 20.77], [0.355, 2.648, 24.453], [1.147, 0.042, 18.695], [7.496, 2.689, 20.984], [4.301, 4.396, 24.09], [5.597, 9.645, 24.458], [0.247, 7.891, 20.258], [1.722, 6.623, 20.824], [2.836, 0.897, 22.691], [5.85, 6.596, 15.679], [4.301, 7.896, 24.09], [10.06, 10.494, 17.3], [3.865, 7.762, 18.674], [8.878, 1.016, 20.653], [2.832, 4.401, 22.693], [0.354, 6.147, 24.454], [2.586, 7.913, 17.041], [0.307, 0.902, 22.495], [4.302, 0.895, 24.088], [4.456, 8.718, 16.372], [9.682, 5.972, 19.927], [8.085, 0.895, 22.701], [4.944, 9.523, 18.209], [3.156, 2.648, 24.504], [3.155, 6.15, 24.509], [8.11, 4.219, 18.7], [5.076, 5.39, 16.854], [2.864, 10.015, 17.778], [1.602, 8.112, 15.34], [5.605, 9.281, 13.655], [8.637, 8.124, 13.06], [8.231, 8.622, 14.795], [4.825, 1.093, 18.623], [1.054, 4.42, 14.448], [10.077, 4.724, 13.437], [7.51, 8.873, 19.922], [2.466, 1.41, 19.803], [6.599, 8.39, 19.01], [8.303, 0.533, 17.15], [8.669, 8.145, 19.802], [3.384, 2.292, 18.074], [3.275, 5.998, 16.662], [8.34, 4.214, 16.682], [9.772, 6.564, 13.521], [1.923, 9.301, 20.833], [10.356, 3.44, 11.948], [5.854, 5.802, 18.515], [1.034, 8.281, 18.437], [8.753, 4.253, 14.598], [10.308, 2.991, 10.643], [1.63, 7.467, 12.702]]}, "structure_after_r2SCAN": {"cell_angstrom": [10.5, 10.5, 30.0], "elements": "O Si Si O O Si Si O O Si O O O O O O Si Si O O O O O Si O O O O O Si O O Si Si Si O O O O O Si O Si O O Si O Si O O O O O O Si Si Si O Si O Si O O O O O Si Si Si O O O O O O O Hf O O Hf Hf O Hf O Hf O O Hf O O O Hf O O Hf O Hf O O Hf O O O O Hf O O O Hf Hf O O O Hf O Hf O Hf O O O Hf O Hf O Hf O O O Hf O O Hf O O Hf O Hf O O O Hf O O O Nb O O O Nb O O O Nb B O O Nb O Nb O Nb O O O O O O B O", "tags": "01110110100100100000110011110000010110001101001101000110001101001101100012212112121121211212222111121122221221122221211121122112121112212211212211111111111111111111111111", "positions_angstrom": [[3.617, 1.126, 7.613], [1.838, 8.5, 13.839], [8.17, 0.719, 12.094], [10.527, 1.64, 10.192], [2.63, 7.328, 5.786], [7.033, 5.643, 11.785], [3.351, 1.429, 11.677], [6.095, 4.151, 6.023], [8.493, 5.363, 11.118], [1.507, 3.139, 6.409], [9.418, 0.23, 6.24], [3.216, 9.254, 13.54], [2.141, 4.634, 6.17], [0.182, 6.115, 6.232], [6.141, 2.867, 10.369], [10.441, 2.784, 6.077], [6.279, 2.517, 6.213], [1.749, 6.162, 6.562], [7.219, 9.412, 7.092], [8.988, 1.961, 8.163], [4.345, 0.154, 11.725], [8.138, 0.908, 10.489], [2.459, 2.173, 5.512], [8.832, 9.543, 7.193], [6.439, 4.317, 12.497], [4.644, 8.157, 11.449], [6.891, 9.632, 16.722], [10.002, 8.254, 11.516], [9.32, 8.074, 6.796], [2.61, 7.685, 8.882], [4.846, 8.746, 6.553], [6.202, 2.205, 7.812], [6.778, 5.261, 7.014], [9.738, 5.423, 10.058], [9.443, 6.507, 7.168], [10.068, 3.903, 9.633], [6.967, 1.715, 12.604], [1.699, 2.822, 8.004], [9.465, 6.393, 8.8], [7.808, 2.2, 5.762], [0.622, 0.715, 13.317], [6.027, 6.151, 10.65], [3.26, 8.761, 6.329], [1.83, 8.193, 10.193], [5.09, 1.649, 5.497], [9.194, 1.832, 6.538], [2.929, 1.698, 10.138], [4.508, 9.301, 12.587], [9.324, 9.931, 8.691], [0.538, 5.949, 10.884], [3.969, 6.852, 9.195], [2.619, 8.9, 7.807], [6.53, 4.688, 8.513], [0.627, 9.589, 13.58], [5.956, 2.838, 11.976], [3.077, 2.262, 8.64], [6.088, 8.315, 7.459], [6.265, 6.781, 6.969], [0.897, 7.479, 11.311], [1.948, 1.176, 12.462], [3.602, 1.123, 5.982], [4.356, 2.602, 12.272], [8.343, 5.433, 6.669], [1.749, 6.509, 8.17], [0.786, 1.445, 14.739], [7.955, 9.651, 12.389], [5.746, 3.326, 8.89], [9.288, 0.934, 9.369], [5.175, 7.405, 10.136], [5.972, 8.356, 9.092], [3.092, 10.142, 5.479], [4.138, 3.494, 8.74], [6.554, 3.759, 16.317], [0.641, 7.571, 22.398], [0.69, 9.322, 24.353], [8.245, 0.586, 18.736], [2.056, 9.321, 22.878], [4.583, 5.698, 20.846], [10.349, 2.244, 20.212], [7.304, 2.314, 22.897], [1.513, 2.806, 15.869], [5.893, 0.569, 22.408], [6.371, 8.302, 15.23], [9.627, 1.043, 12.763], [9.896, 4.065, 23.989], [8.583, 5.795, 16.901], [8.748, 9.318, 24.418], [9.286, 3.857, 20.492], [4.914, 9.247, 20.222], [8.416, 4.064, 22.61], [4.353, 3.66, 18.482], [7.304, 5.815, 22.896], [3.491, 9.319, 24.413], [8.75, 5.818, 24.418], [2.055, 2.32, 22.876], [3.543, 2.563, 16.199], [8.145, 6.126, 18.838], [4.928, 2.475, 20.73], [7.276, 6.879, 12.832], [7.308, 9.316, 22.892], [1.712, 1.688, 17.614], [10.498, 9.811, 19.984], [5.934, 2.314, 24.369], [5.889, 4.064, 22.41], [2.054, 5.821, 22.878], [3.17, 7.571, 22.594], [8.501, 1.839, 16.272], [8.419, 7.566, 22.605], [9.894, 7.567, 23.988], [5.637, 4.28, 20.216], [7.682, 9.504, 20.78], [5.89, 7.56, 22.41], [8.749, 2.314, 24.422], [9.896, 0.567, 23.987], [5.935, 5.812, 24.369], [3.796, 7.465, 20.499], [0.639, 4.069, 22.397], [4.439, 0.641, 20.66], [10.479, 3.688, 16.778], [7.452, 5.325, 20.691], [0.692, 2.32, 24.354], [1.426, -0.221, 18.596], [7.805, 2.367, 20.881], [4.637, 4.068, 23.99], [5.934, 9.316, 24.359], [0.555, 7.57, 20.162], [2.05, 6.303, 20.724], [3.173, 0.568, 22.592], [6.133, 6.366, 15.674], [4.638, 7.567, 23.99], [10.341, 10.181, 17.195], [4.166, 7.443, 18.567], [9.155, 0.696, 20.53], [3.169, 4.073, 22.594], [0.69, 5.818, 24.355], [2.846, 7.594, 16.962], [0.644, 0.574, 22.396], [4.639, 0.567, 23.989], [4.661, 8.438, 16.279], [10.003, 5.652, 19.844], [8.421, 0.566, 22.602], [5.224, 9.226, 18.121], [3.492, 2.319, 24.405], [3.492, 5.821, 24.41], [8.411, 3.914, 18.613], [5.357, 5.113, 16.796], [3.13, 9.714, 17.72], [1.797, 7.908, 15.307], [5.712, 9.195, 13.637], [8.784, 8.048, 13.062], [8.432, 8.552, 14.805], [5.097, 0.79, 18.532], [1.298, 4.289, 14.392], [10.306, 4.621, 13.412], [7.825, 8.545, 19.824], [2.75, 1.127, 19.711], [6.916, 8.077, 18.907], [8.585, 0.193, 17.004], [8.988, 7.823, 19.715], [3.669, 2.011, 17.99], [3.534, 5.68, 16.562], [8.628, 3.922, 16.617], [9.889, 6.455, 13.488], [2.248, 8.988, 20.753], [10.518, 3.393, 11.892], [6.16, 5.482, 18.462], [1.33, 7.957, 18.361], [9.015, 4.031, 14.542], [10.399, 2.962, 10.587], [1.746, 7.37, 12.677]]}, "run_times": ["melt and quench of 2 cells with the learned potential PET-MAD, 64 runs (170 atoms): 2,084 to 5,626 s each on 4 vCPUs (AMD EPYC, Intel Xeon).", "r²SCAN relaxation, 126 runs (170 atoms): 123 to 1,141 s each on 16 vCPUs (AMD EPYC, Intel Xeon).", "HSE06 single point, 4 runs (170 atoms): 560 to 1,243 s each on 16 vCPUs (Intel Xeon)."]}